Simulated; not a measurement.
{"formula": "GaUI6", "space_group": "C2/m", "property": "magnetic ground state among collinear orders", "method": {"name": "r²SCAN+rVV10", "program": "dft", "known_error": "On compounds of Ce, Yb and the actinides in our tests, it told rightly whether a magnet has a net moment or is an antiferromagnet in 29 of 41, and gave moments to 30 of 43 that have no magnetic order. Its competing phases and elements may have used any of our builds. Put on one zero, their energies agreed within 0.13 meV per atom in nine of ten, but about one magnetic run in fifty ended in another state."}, "notes": ["The moments are spins alone, and a site's is that within a sphere whose radius is about 0.4 of its atom's shortest bond.", "A label such as I1 counts that element's sites, in the structure's order.", "The values with spin–orbit coupling rest on a further run, with no atom moved and the spins started along c. All the others leave it out. A small change in an actinide's spin doesn't show that the coupling matters little.", "A partly filled 5f shell has several states in r²SCAN, and a calculation can end in one that is up to 0.1 eV per atom above the lowest, with another gap and another ranking of the magnetic orders.", "The moments on uranium are the spins alone, without the orbital moment, which opposes the spin and is usually as large or larger. The real moments on uranium, and their order, may be quite different, or they may vanish.", "The fillings of the 5f orbitals in these states weren't compared, so some of the difference between them may not be a coupling of the spins.", "r²SCAN puts the filled 5f levels of uranium too high and the empty ones too low, so the real gap may be much wider than r²SCAN's, as it was by 1.5 to 2 eV in our tests of three dioxides."], "caution": "Some of these results are doubtful; see the notes after them.", "values": {"magnetic_order": "antiferromagnetic", "kind_of_order_is_decided_in_this_method": true, "net_moment_μB_per_formula_unit": 0.0, "site_moments_μB": {"U": [1.86, -1.86], "I1": [0.06, -0.06], "I2": [0.07, -0.07]}, "with_spin_orbit": {"sizes_of_spin_moments_μB": {"U": 1.64}}, "without_it_on_the_same_k_points": {"sizes_of_spin_moments_μB": {"U": 1.86}}, "list_of_orders": [{"order": "the ground state's order (spins opposed in half of the U–U pairs at 7.28 Å and none at 7.47 Å)", "energy_meV_per_magnetic_atom": -21}, {"order": "spins opposed in all of the U–U pairs at 7.28 Å and all at 7.47 Å", "energy_meV_per_magnetic_atom": -21}, {"order": "spins opposed in none of the U–U pairs at 7.28 Å and all at 7.47 Å", "energy_meV_per_magnetic_atom": -20}, {"order": "spins opposed in half of the U–U pairs at 7.28 Å and all at 7.47 Å", "energy_meV_per_magnetic_atom": -12.9}, {"order": "parallel spins", "energy_meV_per_magnetic_atom": 0}]}, "structure": {"cell": {"a": 7.44, "b": 12.468, "c": 7.414, "beta": 107.44}, "sites": [["Ga", "2a", 0, 0, 0], ["U", "2d", 0, 0.5, 0.5], ["I", "4i", 0.2507, 0, 0.7417], ["I", "8j", 0.2449, 0.3381, 0.7513]], "relaxed_in": "r²SCAN+rVV10", "starting_structure": "a calculated one from the Alexandria database"}, "ground_state": {"method": "r²SCAN+rVV10", "program": "dft", "energy_above_hull_meV_per_atom": 132}, "notes_on_the_results": {"notes": ["By their coarse meshes of k-points, the list's energies can be several meV off.", "Spins are opposed in half of the U–U pairs at 7.26 Å and in none at 7.41 Å. The spins form alternating (110) layers, 6.2 Å apart.", "This is the lowest state found from 12 collinear starts. The list's distances and energies, per U, are from rougher runs with fewer k-points, on the structure relaxed from parallel spins. With the two compared states relaxed and with the full k-points, this state lies 33 meV per U below parallel spins. The list leaves out further states, from −1.4 up."]}}